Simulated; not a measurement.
{"film": "amorphous In–Zn oxide (In:Zn = 5:1)", "defect": "an added H₂ molecule", "series": "H₂ molecules in amorphous In–Zn oxide (In:Zn = 5:1), from site to site", "method": "Plane-wave PAW DFT in our DFT code, at the one k-point (¼, ¼, ¼) and at the film's own fixed lattice. r²SCAN found the structures, with the middle of a smooth cutoff at 330 eV in the searches and then at 540 eV. HSE06, DD-PBE0 and HISS are single points at those structures, at 510 eV. DD-PBE0 has 1/ε∞ = 0.244 of exact exchange, by the film's calculated ε∞, and HISS is a double range-separated hybrid. An even number of electrons was relaxed without spin, and then tested for a lower magnetic state in r²SCAN, but in the hybrids only at saddles with a narrow gap. \"HSE06, relaxed\" is no single point, but has each structure converged again in HSE06. At each charge DFT relaxed starting structures about the site, and for a full shell that stayed there a learned potential proposed more. The lowest form at the site was taken, which needn't be the lowest in the cell. Where hops were searched, it then settled, step by step, into any lower minimum that it reaches with its electrons kept, either over less than 0.2 eV or, if that minimum is no hop away, by a way no higher than its lowest hop. Values are for the settled form unless they say otherwise. Only intact H₂ was searched, and a split pair may lie lower. Its turning is treated as a harmonic vibration, which is crude in a wide void. A formation energy has the Fermi level at the conduction edge, counts O from ½O₂ and H from ½H₂ at rest, and has Kumagai and Oba's correction for a charge's images. A level (q/q′) is the Fermi level at which those charges tie. Levels are counted from the same method's conduction edge in the perfect cell, with its atoms at rest, so a negative one is in the gap and a positive one in the band. That edge is at Γ, from a 2×2×2 mesh. Electrons that spread over more than a quarter of the atoms are the band's, and give no value. Atoms' shares and charges, lengths and harmonic wavenumbers are r²SCAN's. A free energy adds the ideal gas and three modes for each atom that comes or goes, and no other change in the film's vibrations or edges. To see whether the glass itself had relaxed, each full shell's form was undone, with any missing O put back in the best of up to 25 holes. A form one hop away wasn't, and may include such a gain. It's the end of one of the lowest few hops, and others may end lower. In, Ga and Zn count as bonded to O within 2.65, 2.35 and 2.5 Å, and to H within 2.45, 2.2 and 2.25. A bond to O is broken or made if it passes that by 0.15 Å on both sides. Coordinates are in Å from the O, the vacant site, the H or the middle of two H.", "film's_making": "The film is modelled by 7 cubic, periodic and stoichiometric cells of 174 atoms, with no surface and no hydrogen of their own. A learned potential cooled each from a melt, at 30 K/ps from 1,900 to 700 K, at no pressure. Most compositions were cooled more slowly, but those like this one then tend to crystallise. 1 more of this film's cells was dropped for beginning to crystallise. r²SCAN relaxed the cells to zero pressure, though a cube keeps a shear stress of about 1 GPa, and aged them: it put a vacancy (neutral, and +2) or a proton at each O, or a hydride beside each metal atom, relaxed, undid that and relaxed again, and kept any form that was over 0.04 eV lower with no O–O or metal–metal bond. A wider search can still find lower ones. A sputtered or ALD film isn't made so, and its structure may differ.", "known_errors": "At 34 sites r²SCAN's search was repeated with twice the effort and another seed. Of their 60 forms, 49 kept their energy within 0.05 eV. Seven came out lower, by up to 0.4 eV (about 30% of r²SCAN's gap), and four higher, by up to 0.75. Forms in five compositions were relaxed again in cells eight times as large, in r²SCAN at the lower cutoff and with no new search. Some bare vacancies then gave their electrons to the band, and fell by 0.4 to 1.5 eV (30% of r²SCAN's gap or more), so the small cell can hold forms that a film wouldn't. They were all three neutral ones whose filled level lay within 0.3 eV of the conduction edge, three of 13 from there to 0.7, and seven of nine at +1 within 0.6, but none of 13 deeper forms. With electrons kept at the defect, 39 levels moved by 0.05 eV (root mean square; 4% of that gap), and 81 formation energies by 0.06, but 20 others, in which more than five atoms move over 0.5 Å, by 0.18 (15%). At the same structures, 16 r²SCAN levels differed in VASP by 0.04 eV, and 40 formation energies by 0.07 (root mean squares; 3 and 5% of the gap). From each method's conduction edge, 29 levels lay on average 0.57 eV higher in r²SCAN than in the RPA with G₀W₀'s edge, and 0.40 higher in HSE06 (19 and 14% of G₀W₀'s gap). DD-PBE0's and HISS's differed from the RPA's by 2 and 5% of it (root mean squares), though their gaps are 17% wider.", "lab_check": "We found no measured energy of H₂ in such a film, so that is unchecked. In crystalline ZnO, r²SCAN's harmonic H–H stretch was 1.4% under the one that measured lines imply.", "cell": {"atoms": "In60 Zn12 O102", "side_Å": 13.31, "film's_density_g/cm³": 6.63}, "site": "cell 2, site 143, an O that was chosen beside its cell's widest void", "cell's_gap_eV": {"r²SCAN": 0.89, "HSE06": 1.91, "DD-PBE0": 2.54, "HISS": 2.81, "HSE06, relaxed": 1.98}, "charges": [{"charge": "0", "starting_structures": "33, of which 4 went to another place or bonding", "hydrogen_is": "H₂", "hydrogen": [{"nearest_O_Å": 2.443, "other_H_Å": 0.749, "Bader_charge_e": -0.03}, {"nearest_O_Å": 2.62, "other_H_Å": 0.749, "Bader_charge_e": 0.02}], "from_the_chosen_site_Å": 2.93, "film's_change": {"furthest_move": "O by 0.65 Å", "move_over_0.5_Å": "1 O", "bonds_made": "1 In–O"}, "atoms_within_3.5_Å_xyz": "H -0.27 0.08 -0.25; H 0.27 -0.08 0.25; O -2.47 0.76 -1.04; Zn -2.74 -0.38 0.58; O 0.82 -1.72 2.22; O 0.73 1.79 2.27; O 0.47 2.70 -1.23; O 0.72 -2.93 -0.34; O 2.67 0.35 -1.44; In 1.10 1.30 -2.58; O -2.24 -2.16 0.41; O 0.27 -0.56 -3.18; In -0.57 -2.94 1.27; O -2.60 1.12 1.88; In 1.05 3.17 0.72; Zn 2.59 -1.63 1.58; In 0.23 -2.64 -2.25", "H's_wavenumbers_cm⁻¹": [4289, 500, 379, 326, 309, 158], "formation_energy_eV": {"r²SCAN": -0.04, "HSE06": 0.06, "DD-PBE0": 0.06, "HISS": 0.01, "HSE06, relaxed": 0.07}, "to_add_for_a_free_energy_eV": {"for its H, against 0.05 bar of H₂": {"100 °C": 0.55, "250 °C": 0.74, "400 °C": 0.93}}}], "note_on_the_runs": "A run of rough relaxations has up to four, with the time of all and the steps of the longest.", "run_times": ["rough r²SCAN relaxations of a search, in our DFT code, 11 runs (174 to 176 atoms): 39 to 499 s each on 8 vCPUs (AMD EPYC, Intel Xeon).", "relaxations with a learned potential, and not DFT (176 atoms): 4 s on one shared H100.", "rough r²SCAN relaxations of a search, in our DFT code (174 atoms): 227 s on 4 vCPUs (Intel Xeon).", "r²SCAN relaxation and single point, in our DFT code, 3 runs (174 to 176 atoms): 189 to 655 s each on 8 vCPUs (AMD EPYC, Intel Xeon).", "single points in HSE06, DD-PBE0, HISS, with the search for lower states, in our DFT code (176 atoms): 44 s on one H100.", "HSE06 relaxation and single point, in our DFT code (176 atoms): 27 s on one H100.", "r²SCAN force constants by finite differences, in our DFT code (176 atoms): 486 s on 8 vCPUs (Intel Xeon).", "the molecule H₂ in each method, in our DFT code (2 atoms): 63 s on one H200.", "single points in HSE06, DD-PBE0, HISS, with the search for lower states, in our DFT code (174 atoms): 1,539 s on 16 vCPUs (Intel Xeon).", "HSE06 relaxation and single point, in our DFT code (174 atoms): 1,966 s on 16 vCPUs (Intel Xeon).", "single points in r²SCAN, HSE06, DD-PBE0, HISS, with the search for lower states, in our DFT code (174 atoms): 3,506 s on 32 vCPUs (AMD EPYC).", "single points in HSE06, with the search for lower states, in our DFT code (174 atoms): 49 s on one H100."]}